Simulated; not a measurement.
{"material": "amorphous SiO₂/largely crystalline HfO₂ with an oxide layer of 75% Nb and 25% Ca", "family": "dipole layers between amorphous silica and largely crystalline hafnia", "design": {"dopant": "Ca", "codopant": "Nb", "share": 75}, "added_cations_1e14_per_cm2": {"Ca": 1.81, "Nb": 5.44}, "method": "Learned potentials made this structure. NEP89 quenched the two films, and PET-MAD relaxed them, and then, with every mass set to 25 u, melted the middle of the stack at 5000 K, held it at 3200 K for 4.5 ps, cooled it to 1400 K in 9 ps and then to 100 K, and relaxed it. r²SCAN at 500 eV (PAW, Γ point, dipole correction) then relaxed it for up to 12 steps, towards 0.12 eV/Å. Atoms tagged 0 stayed where the potentials put them, and those tagged 2 moved as one body. The undoped stacks' and crystalline oxides' values were calculated beforehand in the DFT code, with the same PAW files. A threshold shift is the vacuum step of a blank, which is the same stack with a layer of HfO₂, less this stack's.", "check_against_measurements": "This method missed its check: for six elements, differences between mean shifts were 0.32 V off, where 0.25 was allowed and predicting no change gives 0.44. That supports a large change's direction, and not its size. The other quantities are unchecked. No measured shift was compared for Ca. No measured shift was compared for Nb.", "limits": "There is no silicon channel, gate metal or fixed charge, and the layer was put at the interface by hand. The potentials have no explicit long-range electrostatics. PET-MAD's energies favour large dipoles more than r²SCAN's do, so it probably exaggerates differences between layers. The slab's free faces can set its gap. The melt's height is fixed by an assumed volume for each oxide, which the added thickness mostly repeats.", "note": "This is one small glass. Its step scatters from glass to glass by 0.6 to 1.2 V, depending on the layer, so only the mean of many is a prediction. A state's shares are as the DFT code divides it among the atoms, and another division would give other shares.", "zero_of_the_shifts": "The blank only adds HfO₂ to HfO₂, which should shift nothing, yet its vacuum step lies 0.26 ± 0.05 V from that of the stack with no layer, for an unknown cause. So the zero of these shifts is unsure by about that much, and those from the blank were mostly more negative than the measured ones.", "threshold_shift_of_all_cells_V": {"mean": -0.289, "standard_error": 0.073, "cells": 126, "mean_from_the_stack_with_no_layer": -0.029}, "r2SCAN": {"vacuum_step_hafnia_less_silica_eV": -0.13, "slab_gap_eV": 3.124, "highest_filled_state_shares": {"O": 0.95, "Si": 0.0, "Hf": 0.05, "Nb": 0.0, "Ca": 0.0}, "lowest_empty_state_shares": {"O": 0.31, "Si": 0.01, "Hf": 0.02, "Nb": 0.67, "Ca": 0.0}, "threshold_shift_V": -1.371, "largest_force_left_eV_per_angstrom": 0.092, "dopants": {"Ca": {"effective_coordination_number": 4.66, "oxygen_bond_angstrom": 2.336, "share_of_its_oxygens_on_Si": 0.5, "share_of_its_oxygens_on_Hf": 0.0}, "Nb": {"effective_coordination_number": 3.96, "oxygen_bond_angstrom": 1.874, "share_of_its_oxygens_on_Si": 0.27, "share_of_its_oxygens_on_Hf": 0.41}}, "Si_O_Si_bridges": 44, "oxygens_on_one_Si": 8, "O_O_bonds": 0}, "structure_from_the_learned_potentials": {"cell_angstrom": [10.5, 10.5, 30.0], "elements": "O Si O O O O Si O O O Si O O O Si O O Si O Si O Si O O O Si O Si Si O Si Si O O O O Si O O O O O Si O O O O O Si Si Si Si O O O O O O O O Si O O Si Si Si O O Si O Si O O Hf O Hf Hf Hf Hf O Hf O Hf Hf O O Hf O Hf O Hf O Hf O O Hf O O O Hf O Hf O O O O O O O O O O Hf O O O O O O O O O O O Hf Hf Hf O Hf O O Hf O O O O Hf O Hf O Hf O O O Nb O O O Nb O O Nb O O O O O O O Nb Nb O O Nb O Ca Ca O O", "tags": "0101000010011010010001010111010000100011110111101101010110111110100100111122112212211212121122221111122122211221212221111222122111121211122221211111111111111111111111111", "positions_angstrom": [[2.121, 7.28, 5.469], [6.809, 9.603, 9.791], [10.264, 1.556, 8.204], [0.906, 5.368, 17.208], [2.691, 8.242, 7.959], [8.355, 8.876, 7.024], [4.831, 10.38, 6.353], [0.05, 10.174, 6.244], [6.177, 5.051, 13.96], [6.27, 8.581, 8.592], [0.687, 0.964, 6.981], [2.117, 8.669, 12.315], [1.293, 2.432, 10.236], [10.127, 7.461, 5.84], [1.034, 7.705, 11.636], [0.096, 8.623, 8.256], [5.405, 4.219, 6.619], [5.849, 4.837, 10.21], [1.073, 3.748, 7.809], [0.381, 2.865, 8.964], [3.674, 9.359, 5.775], [8.632, 4.004, 10.702], [3.021, 3.514, 5.946], [8.433, 9.497, 9.902], [0.8, 4.905, 5.485], [4.813, 5.364, 13.063], [9.334, 5.941, 14.141], [5.829, 10.05, 12.6], [0.868, 6.426, 6.053], [6.086, 1.152, 12.172], [1.425, 3.586, 6.234], [3.498, 0.993, 8.576], [4.831, 1.484, 5.879], [4.603, 10.494, 7.945], [6.539, 0.747, 9.647], [6.742, 6.724, 6.862], [9.913, 8.779, 6.794], [4.023, 2.496, 8.178], [3.138, 0.631, 10.091], [3.68, 4.176, 12.926], [0.428, 10.458, 10.426], [7.468, 5.004, 10.209], [6.857, 8.356, 7.106], [5.254, 5.603, 11.512], [0.892, 4.052, 13.481], [9.666, 3.768, 9.514], [9.375, 4.62, 11.975], [1.055, 6.288, 7.672], [2.45, 3.783, 13.916], [10.383, 5.242, 13.064], [1.317, 7.613, 8.562], [9.543, 9.831, 11.042], [0.813, 2.128, 5.831], [10.039, 8.368, 11.692], [2.126, 0.716, 7.723], [4.276, 9.929, 13.012], [5.589, 3.206, 10.364], [6.137, 9.443, 6.11], [7.949, 2.585, 11.174], [1.446, 7.319, 10.132], [2.675, 9.996, 13.066], [8.354, 3.418, 15.013], [2.702, 4.822, 15.157], [5.452, 5.758, 7.232], [6.492, 1.911, 10.782], [3.242, 7.932, 6.441], [4.287, 6.706, 6.626], [6.133, 9.2, 11.225], [4.372, 2.923, 6.635], [5.309, 5.519, 8.839], [1.674, 0.942, 10.766], [0.883, 6.382, 12.526], [6.029, 4.375, 18.877], [7.649, 5.586, 18.947], [2.564, 3.357, 22.51], [4.315, 4.772, 22.996], [4.392, 5.748, 19.231], [9.539, 3.1, 20.367], [4.314, 10.019, 23.009], [6.069, 5.884, 22.715], [6.164, 8.258, 20.376], [9.563, 3.354, 22.514], [0.814, 4.769, 22.996], [2.557, 8.284, 20.434], [1.296, 2.674, 16.685], [2.564, 0.632, 22.713], [9.624, 8.43, 20.382], [4.313, 8.645, 24.481], [0.779, 0.532, 19.181], [7.81, 3.396, 24.468], [4.483, 0.518, 19.132], [6.022, 1.376, 14.98], [9.565, 2.103, 24.097], [2.564, 8.606, 22.526], [4.311, 3.4, 24.466], [0.815, 10.017, 23.009], [7.86, 1.933, 20.625], [7.715, 5.602, 16.783], [6.137, 1.67, 18.864], [0.785, 5.776, 19.317], [4.387, 7.227, 20.675], [7.816, 4.769, 22.999], [0.814, 6.204, 24.526], [7.908, 9.715, 20.821], [4.315, 0.96, 24.526], [6.062, 3.359, 22.512], [6.062, 8.607, 22.526], [0.917, 4.461, 20.843], [7.74, 4.493, 20.816], [0.815, 0.959, 24.527], [0.817, 3.398, 24.466], [9.52, 4.655, 19.006], [2.565, 7.35, 24.105], [4.288, 4.487, 20.858], [7.82, 6.203, 24.529], [9.564, 0.626, 22.718], [6.066, 0.632, 22.715], [0.78, 9.805, 20.887], [6.027, 6.894, 18.816], [9.938, 8.518, 15.83], [0.796, 1.998, 20.648], [9.566, 5.882, 22.711], [9.563, 8.603, 22.524], [4.314, 6.205, 24.525], [6.128, 3.048, 20.416], [7.813, 10.017, 23.011], [6.065, 2.107, 24.096], [9.608, 9.696, 18.787], [2.627, 2.933, 20.466], [6.092, 9.652, 19.027], [2.614, 1.412, 18.997], [2.565, 2.108, 24.095], [4.129, 9.74, 20.751], [2.563, 5.884, 22.71], [4.45, 0.342, 17.077], [1.956, 9.24, 18.746], [7.85, 0.469, 19.051], [7.815, 0.958, 24.531], [9.566, 7.35, 24.105], [0.815, 8.645, 24.481], [6.066, 7.352, 24.106], [4.059, 5.738, 17.037], [7.81, 8.644, 24.482], [7.442, 0.029, 16.956], [0.597, 8.549, 17.186], [6.758, 9.618, 13.86], [2.119, 7.759, 16.209], [2.021, 0.794, 12.319], [2.221, 4.231, 16.935], [5.002, 8.372, 15.908], [10.234, 7.354, 18.445], [7.811, 5.068, 15.043], [8.02, 7.168, 20.249], [2.574, 6.701, 19.066], [2.14, 10.09, 14.576], [0.738, 7.202, 20.782], [9.567, 1.713, 18.812], [4.397, 1.945, 20.686], [2.788, 4.138, 18.776], [3.796, 7.054, 15.714], [1.212, 1.093, 15.406], [10.134, 1.105, 14.63], [2.515, 2.287, 14.46], [5.886, 10.416, 15.986], [8.933, 0.052, 12.312], [7.978, 1.574, 13.752], [8.956, 8.843, 13.872], [4.154, 6.639, 13.829], [0.849, 0.059, 16.993]]}, "structure_after_r2SCAN": {"cell_angstrom": [10.5, 10.5, 30.0], "elements": "O Si O O O O Si O O O Si O O O Si O O Si O Si O Si O O O Si O Si Si O Si Si O O O O Si O O O O O Si O O O O O Si Si Si Si O O O O O O O O Si O O Si Si Si O O Si O Si O O Hf O Hf Hf Hf Hf O Hf O Hf Hf O O Hf O Hf O Hf O Hf O O Hf O O O Hf O Hf O O O O O O O O O O Hf O O O O O O O O O O O Hf Hf Hf O Hf O O Hf O O O O Hf O Hf O Hf O O O Nb O O O Nb O O Nb O O O O O O O Nb Nb O O Nb O Ca Ca O O", "tags": "0101000010011010010001010111010000100011110111101101010110111110100100111122112212211212121122221111122122211221212221111222122111121211122221211111111111111111111111111", "positions_angstrom": [[2.121, 7.28, 5.469], [6.813, 9.592, 9.798], [10.264, 1.556, 8.204], [0.847, 5.309, 17.191], [2.691, 8.242, 7.959], [8.355, 8.876, 7.024], [4.831, 10.38, 6.353], [0.05, 10.174, 6.244], [6.221, 5.022, 13.914], [6.27, 8.581, 8.592], [0.687, 0.964, 6.981], [2.124, 8.66, 12.294], [1.291, 2.428, 10.231], [10.127, 7.461, 5.84], [1.04, 7.688, 11.638], [0.096, 8.623, 8.256], [5.405, 4.219, 6.619], [5.849, 4.818, 10.207], [1.073, 3.748, 7.809], [0.381, 2.865, 8.964], [3.674, 9.359, 5.775], [8.636, 4.0, 10.687], [3.021, 3.514, 5.946], [8.435, 9.463, 9.908], [0.8, 4.905, 5.485], [4.834, 5.323, 13.063], [9.401, 5.837, 14.174], [5.823, 10.036, 12.588], [0.868, 6.426, 6.053], [6.113, 1.131, 12.162], [1.425, 3.586, 6.234], [3.498, 0.993, 8.576], [4.831, 1.484, 5.879], [4.603, 10.494, 7.945], [6.553, 0.731, 9.639], [6.742, 6.724, 6.862], [9.913, 8.779, 6.794], [4.023, 2.496, 8.178], [3.128, 0.625, 10.084], [3.737, 4.102, 12.953], [0.415, 10.459, 10.418], [7.467, 4.994, 10.194], [6.857, 8.356, 7.106], [5.237, 5.576, 11.498], [0.936, 3.988, 13.378], [9.669, 3.778, 9.491], [9.385, 4.631, 11.944], [1.055, 6.288, 7.672], [2.472, 3.732, 13.909], [10.417, 5.194, 13.045], [1.317, 7.613, 8.562], [9.542, 9.817, 11.048], [0.813, 2.128, 5.831], [10.047, 8.355, 11.687], [2.126, 0.716, 7.723], [4.267, 9.936, 12.977], [5.607, 3.184, 10.352], [6.137, 9.443, 6.11], [7.975, 2.571, 11.139], [1.445, 7.31, 10.126], [2.669, 9.986, 13.065], [8.313, 3.338, 15.046], [2.643, 4.811, 15.129], [5.452, 5.758, 7.232], [6.518, 1.896, 10.778], [3.242, 7.932, 6.441], [4.287, 6.706, 6.626], [6.115, 9.182, 11.212], [4.372, 2.923, 6.635], [5.309, 5.519, 8.839], [1.665, 0.936, 10.766], [0.895, 6.362, 12.519], [5.977, 4.31, 18.853], [7.596, 5.519, 18.947], [2.504, 3.27, 22.491], [4.255, 4.684, 22.977], [4.34, 5.683, 19.219], [9.475, 3.023, 20.357], [4.254, 9.931, 22.99], [6.009, 5.796, 22.697], [6.108, 8.191, 20.354], [9.503, 3.266, 22.495], [0.754, 4.682, 22.977], [2.495, 8.2, 20.423], [1.273, 2.622, 16.664], [2.504, 0.544, 22.694], [9.566, 8.36, 20.367], [4.253, 8.557, 24.462], [0.715, 0.471, 19.169], [7.75, 3.309, 24.45], [4.421, 0.448, 19.13], [5.913, 1.283, 14.947], [9.505, 2.015, 24.079], [2.504, 8.518, 22.507], [4.251, 3.312, 24.448], [0.755, 9.93, 22.99], [7.792, 1.857, 20.606], [7.686, 5.538, 16.77], [6.07, 1.605, 18.841], [0.724, 5.698, 19.313], [4.333, 7.151, 20.655], [7.756, 4.682, 22.98], [0.754, 6.116, 24.508], [7.848, 9.641, 20.789], [4.255, 0.873, 24.507], [6.002, 3.272, 22.493], [6.002, 8.519, 22.507], [0.864, 4.375, 20.822], [7.679, 4.414, 20.795], [0.755, 0.872, 24.509], [0.757, 3.31, 24.448], [9.463, 4.583, 18.999], [2.505, 7.263, 24.086], [4.229, 4.404, 20.834], [7.76, 6.116, 24.51], [9.504, 0.539, 22.699], [6.006, 0.544, 22.696], [0.717, 9.727, 20.862], [5.978, 6.826, 18.8], [9.89, 8.488, 15.825], [0.728, 1.917, 20.638], [9.506, 5.794, 22.692], [9.503, 8.515, 22.506], [4.254, 6.117, 24.506], [6.059, 2.979, 20.396], [7.753, 9.929, 22.992], [6.005, 2.02, 24.078], [9.557, 9.622, 18.745], [2.562, 2.855, 20.454], [6.031, 9.577, 18.99], [2.551, 1.339, 18.987], [2.505, 2.02, 24.076], [4.068, 9.657, 20.725], [2.503, 5.796, 22.692], [4.372, 0.276, 17.071], [1.883, 9.146, 18.725], [7.784, 0.411, 19.033], [7.755, 0.871, 24.512], [9.506, 7.262, 24.086], [0.755, 8.557, 24.462], [6.006, 7.265, 24.088], [3.988, 5.7, 17.027], [7.75, 8.556, 24.464], [7.379, -0.004, 16.917], [0.528, 8.491, 17.204], [6.747, 9.57, 13.836], [2.052, 7.702, 16.19], [2.003, 0.778, 12.316], [2.18, 4.198, 16.92], [4.917, 8.32, 15.889], [10.157, 7.278, 18.432], [7.828, 5.007, 15.044], [7.964, 7.099, 20.24], [2.509, 6.617, 19.073], [2.157, 10.044, 14.578], [0.664, 7.117, 20.768], [9.504, 1.648, 18.797], [4.336, 1.866, 20.672], [2.719, 4.07, 18.757], [3.715, 6.995, 15.69], [1.203, 1.046, 15.416], [10.14, 1.029, 14.607], [2.517, 2.239, 14.458], [5.8, 10.342, 15.987], [8.915, 0.031, 12.308], [7.945, 1.484, 13.845], [8.942, 8.813, 13.874], [4.151, 6.591, 13.811], [0.809, 0.009, 16.981]]}, "run_times": ["melt and quench of 2 cells with the learned potential PET-MAD, 64 runs (169 atoms): 3,051 to 6,367 s each on 4 vCPUs (AMD EPYC).", "r²SCAN relaxation, 128 runs (169 atoms): 98 to 828 s each on 16 vCPUs (AMD EPYC, Intel Xeon).", "HSE06 single point, 3 runs (169 atoms): 492 to 898 s each on 16 vCPUs (AMD EPYC, Intel Xeon)."]}